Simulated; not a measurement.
{"formula": "CrOBr", "space_group": "Pmmn", "property": "infrared spectrum", "method": {"name": "r²SCAN+U+rVV10 (U = 1 eV on Cr), from the harmonic vibrations at Γ and the Born charges, with those charges from Berry phases, and with the electronic permittivity in HSE06", "program": "dft", "known_error": "In our tests of r²SCAN on 200 measured infrared and Raman lines of 41 crystals, half of the frequencies were within 1.6% and nine in ten within 7%, soft ones worst, but no intensity was compared with a measurement; none of those tests was on a magnet."}, "notes": ["In our tests HSE06's electronic permittivity was 5% below the measured one in MnO, and 7 to 25% below PBEsol+U's in four oxides.", "By symmetry, the optical modes are 3Ag + 3B2g + 3B3g, seen in Raman spectra alone; and 2B1u + 2B2u + 2B3u, seen in infrared spectra alone.", "Only a few kinds of bond are examined in naming a mode's motion, so it may also stretch others.", "The lines are at their harmonic, transverse frequencies. Stability away from Γ wasn't calculated. Intensities are areas, averaged over directions and for a mole of the formula as it's written. A relative one has the largest as 100, and is null where symmetry forbids the line. Brackets give the direction of the field that is absorbed. Only the main shares of the kinetic energy are given.", "The remaining notes are on the crystal's structure and ground state.", "In our tests on oxides, the gap in r²SCAN with a U missed measured ones by 0.5 eV on average, and was about as often too wide as too narrow.", "r²SCAN+U+rVV10 can choose the wrong magnetic order, or give one to a crystal that really has none."], "caution": "The crystal's structure or ground state is in some doubt; see the notes after the results.", "structure": {"origin_choice": 2, "cell": {"a": 3.29, "b": 3.858, "c": 8.224}, "sites": [["Cr", "2a", 0.25, 0.25, 0.1003], ["O", "2b", 0.25, 0.75, 0.0486], ["Br", "2b", 0.25, 0.75, 0.6755]], "relaxed_in": "r²SCAN+U+rVV10 (U = 1 eV on Cr)", "starting_structure": "a measured one from the Crystallography Open Database"}, "values": {"infrared_active_lines": 6, "strongest_line_cm-1": 520, "its_intensity_km_per_mol": 804, "total_intensity_km_per_mol": 1559, "highest_polar_longitudinal_frequency_cm-1": 679, "lines": [{"frequency_cm-1": 64, "symmetry": "B3g", "relative_intensity": null, "raman_active": true, "kinetic_energy": "Br 99%"}, {"frequency_cm-1": 90, "symmetry": "B2u (∥ b)", "relative_intensity": 0, "raman_active": false, "kinetic_energy": "Br 46%, Cr 39%"}, {"frequency_cm-1": 119, "symmetry": "B2g", "relative_intensity": null, "raman_active": true, "kinetic_energy": "Br 91%"}, {"frequency_cm-1": 153, "symmetry": "Ag", "relative_intensity": null, "raman_active": true, "kinetic_energy": "Br 89%"}, {"frequency_cm-1": 198, "symmetry": "B3u (∥ a)", "relative_intensity": 6, "raman_active": false, "kinetic_energy": "Br 46%, Cr 41%"}, {"frequency_cm-1": 263, "symmetry": "B1u (∥ c)", "relative_intensity": 2, "raman_active": false, "kinetic_energy": "Br 46%, Cr 40%"}, {"frequency_cm-1": 267, "symmetry": "B2g", "relative_intensity": null, "raman_active": true, "kinetic_energy": "Cr 91%"}, {"frequency_cm-1": 295, "symmetry": "B3g", "relative_intensity": null, "raman_active": true, "kinetic_energy": "Cr 95%"}, {"frequency_cm-1": 366, "symmetry": "Ag", "relative_intensity": null, "raman_active": true, "kinetic_energy": "Cr 84%"}, {"frequency_cm-1": 424, "symmetry": "B3u (∥ a)", "relative_intensity": 69, "raman_active": false, "kinetic_energy": "O 76%, Cr 24%", "motion": "stretches Cr–O"}, {"frequency_cm-1": 446, "symmetry": "Ag", "relative_intensity": null, "raman_active": true, "kinetic_energy": "O 95%", "motion": "stretches Cr–O"}, {"frequency_cm-1": 461, "symmetry": "B2g", "relative_intensity": null, "raman_active": true, "kinetic_energy": "O 100%", "motion": "stretches Cr–O"}, {"frequency_cm-1": 520, "symmetry": "B2u (∥ b)", "relative_intensity": 100, "raman_active": false, "kinetic_energy": "O 75%, Cr 25%", "motion": "stretches Cr–O"}, {"frequency_cm-1": 543, "symmetry": "B1u (∥ c)", "relative_intensity": 17, "raman_active": false, "kinetic_energy": "O 75%, Cr 25%", "motion": "stretches Cr–O"}, {"frequency_cm-1": 622, "symmetry": "B3g", "relative_intensity": null, "raman_active": true, "kinetic_energy": "O 96%", "motion": "stretches Cr–O"}]}, "ground_state": {"method": "r²SCAN+U+rVV10", "program": "dft", "energy_above_hull_meV_per_atom": 59, "magnetic_order": "ferromagnetic", "kind_of_order_is_decided_in_this_method": false}, "notes_on_the_results": {"notes": ["The Born charges, as means over directions and each element's atoms, are 2.94 for Cr, −2.19 for O and −0.75 for Br. A line's dipole needn't follow from the mean Born charges, since their principal values run from 1.89 to 3.67 for Cr, from −3.15 to −1.10 for O and from −1.33 to −0.13 for Br.", "The remaining notes are on the crystal's structure and ground state.", "The magnetic order is undecided, since the lowest states are too close to rank with confidence.", "The gap depends on the order: in r²SCAN+U+rVV10 and on the same k-points, another state, with opposed spins and no net moment, has a gap that is 0.16 eV wider."]}, "run_times": {"this_property": ["r²SCAN+U+rVV10 finite-difference Γ-point phonons with their ground state (6 atoms, 144 k-points, spin-polarised): 49 s on 16 vCPUs (Intel Xeon).", "r²SCAN+U+rVV10 single point with Berry-phase polarisation, 7 runs (6 atoms, 288 k-points, spin-polarised): 12 to 20 s each on 4 vCPUs (Intel Xeon), summing to 2.0 min.", "r²SCAN+U+rVV10 single point with Berry-phase polarisation, 3 runs (6 atoms, 288 k-points, spin-polarised): 9 to 13 s each on 16 vCPUs (Intel Xeon), summing to 34 s.", "HSE06 single point (6 atoms, 48 k-points, spin-polarised): 13 s on 16 vCPUs (Intel Xeon).", "HSE06 DFPT permittivity and Born charges with their ground state (6 atoms, 48 k-points, further k-points of its own for the field's response, spin-polarised): 2.9 min on 16 vCPUs (Intel Xeon).", "Together these used 79 vCPU-minutes."]}}